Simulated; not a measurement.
{"formula": "CuMgGeO4", "space_group": "Imma", "property": "band gap and magnetic moments under pressure", "method": {"name": "r²SCAN, from cells of slightly less and more volume with the shape and atoms relaxed, at 0 K", "program": "dft", "known_error": "In our tests of r²SCAN on nine mostly stiff crystals without moments, the gap's dE/d ln V was on average 1.0 eV from the measured one and its dE/dP 7 meV per GPa, though a soft crystal's error per GPa can be many times that, and those tests say nothing of a magnet's slopes."}, "notes": ["The remaining notes are on the crystal's structure and ground state.", "r²SCAN can choose the wrong magnetic order, or give one to a crystal that really has none."], "caution": "Some of these results are doubtful; see the notes after them.", "values": {"gap_slope_with_pressure_meV_per_GPa": -6.3, "gap_slope_with_log_volume_eV": 1.07, "least_direct_gap_slope_with_log_volume_eV": 0.81, "log_moment_slope_with_log_volume": 0.08, "hydrostatic_bulk_modulus_GPa": 169}, "structure": {"cell": {"a": 5.704, "b": 5.713, "c": 8.942}, "sites": [["Cu", "4c", 0.25, 0.25, 0.25], ["Mg", "4e", 0, 0.25, 0.6463], ["Ge", "4a", 0, 0, 0], ["O", "8h", 0, 0.0186, 0.2127], ["O", "8i", 0.2236, 0.25, 0.9894]], "relaxed_in": "r²SCAN", "starting_structure": "a calculated one from the Alexandria database"}, "ground_state": {"method": "r²SCAN", "program": "dft", "energy_above_hull_meV_per_atom": 66, "band_gap_eV": 1.12, "magnetic_order": "ferromagnetic", "kind_of_order_is_decided_in_this_method": false}, "notes_on_the_results": {"notes": ["With 2% less and more volume (steps of 0.02 in ln V), and the shape and atoms relaxed, in the same magnetic order, the pressure changes by +3.54 and −3.24 GPa, which is a bulk modulus of 169 GPa. Each 1% of volume changes a by 0.36%, b by 0.29% and c by 0.36%.", "The r²SCAN gap changes by −23 meV when squeezed and by +20 meV when stretched, so dE/d ln V is 1.07 eV and dE/dP is −6.3 meV per GPa.", "The least direct gap changes by −18 meV when squeezed and by +15 meV when stretched, so its dE/d ln V is 0.81 eV and its dE/dP is −4.8 meV per GPa.", "The integral of the spin density's size, which is 0.16 μB per atom, changes by −0.16% when squeezed and by +0.16% when stretched, so d ln m/d ln V is 0.08. The net moment doesn't change.", "A slope of under 1 eV in the volume is within the method's error, so even its sign is unsure.", "The remaining notes are on the crystal's structure and ground state.", "The magnetic order is undecided, since the lowest states are too close to rank with confidence.", "The gap depends on the order: in r²SCAN and on the same k-points, another state, with opposed spins and no net moment, has a gap that is 0.19 eV wider.", "Without a U, the gap in r²SCAN of a compound with moments on an open d shell can be several times too narrow."]}, "run_times": {"this_property": ["r²SCAN relaxation in a fixed cell, 6 runs (14 atoms, 245 k-points, spin-polarised): from 11 s (2 steps) to 28 s (5 steps) on 16 vCPUs (AMD EPYC), summing to 1.7 min.", "r²SCAN single point with band energies, 3 runs (14 atoms, 245 k-points, bands at 58 k-points, spin-polarised): 12 to 15 s each on 16 vCPUs (AMD EPYC), summing to 39 s.", "Together these used 38 vCPU-minutes."]}}